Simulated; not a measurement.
{"formula": "Na2Cr2SnS6", "space_group": "C2/m", "property": "magnetocrystalline anisotropy and orbital moments", "method": {"name": "r²SCAN with spin–orbit coupling, in the projected form, by second variation", "program": "dft", "known_error": "On insulators with first-row d³ or high-spin d⁵ ions in our tests, it missed the measured anisotropy by up to 0.35 meV per magnetic atom. On eight of those in the DFT code, second variation missed by up to 0.13 meV, which was half of that crystal's measured value, and gave the wrong sign for one with a tiny anisotropy. r²SCAN has no unique form for spins that can tilt. On 60 random magnets with small cells, in the DFT code but with older PAW data and coarser k-meshes, the spin–orbit part in its multicollinear form, which we trust less, differed from the projected form's by a median of 21%, and had the other sign for 6. In the projected form, second variation came within 10% of self-consistent runs for 56 of the 58 of those that had both."}, "notes": ["The anisotropy is for 0 K, and includes the dipolar energy. We haven't tested the orbital moments against measurements.", "An element's sites are numbered as they come in the structure.", "The remaining notes are on the crystal's structure and ground state.", "r²SCAN can choose the wrong magnetic order, or give one to a crystal that really has none."], "caution": "Some of these results are doubtful; see the notes after them.", "structure": {"cell": {"a": 6.196, "b": 10.813, "c": 6.983, "beta": 106.71}, "sites": [["Na", "4g", 0, 0.1638, 0], ["Cr", "4h", 0, 0.3328, 0.5], ["Sn", "2c", 0, 0, 0.5], ["S", "4i", 0.2791, 0, 0.296], ["S", "8j", 0.2386, 0.1753, 0.7014]], "relaxed_in": "r²SCAN", "starting_structure": "a calculated one from the Alexandria database"}, "values": {"anisotropy_constant_MJ_per_m3": 0.037, "anisotropy_energy_meV_per_magnetic_atom": 0.026, "easy_axis": "[1 0 0.11]", "hard_axis": "b", "direction_is_clear_of_the_known_error": false, "orbital_moments_μB": {"spins along [1 0 0.11]": {"Cr": -0.017}, "spins along [0.19 0 1]": {"Cr": -0.017}}}, "ground_state": {"method": "r²SCAN", "program": "dft", "energy_above_hull_meV_per_atom": 0, "magnetic_order": "antiferromagnetic"}, "notes_on_the_results": {"notes": ["In the calculated order, spins are parallel out to 3.58 Å, and opposed in all of the Cr–Cr pairs at 3.62 Å. The real crystal's pattern can be another.", "Spin–orbit coupling is added to the collinear state by second variation. In r²SCAN the spin moments within atomic spheres are Cr ±2.75, S2 ±0.06 μB. Without spin–orbit coupling, and on a rough k-mesh, the gap is about 2.1 eV.", "The easiest direction comes out as [1 0 0.11]. Spins along [0.19 0 1] cost 0.0255 meV per magnetic atom more, and along b, the hardest, 0.0378. The barrier between the first two is K = 0.0365 MJ/m³, to within about 0.0001 from the k-points and their smearing. K is less than semilocal functionals usually miss by in an insulator, so which direction is easier isn't settled.", "In meV per magnetic atom, the energy along [0.19 0 1] less that along [1 0 0.11] is made of +0.0055 from spin–orbit coupling in second variation and +0.0200 from the dipolar fields between the atoms (without a sample's shape). Half the change in each element's spin–orbit energy is Na +0.0001, Cr +0.0074, Sn −0.0004, S −0.0016. That splits what two elements cause together equally between them, and would add up to the first part if second order were exact.", "Orbital moments are means over a site's atoms, projected on orthogonalised (Löwdin) atomic orbitals, in second variation, and positive where parallel to the atom's spin.", "The dipolar part is summed over the spin density of the run without spin–orbit coupling. It leaves out each atom's field on itself, taking an atom to be all the points that lie nearest to it. With touching spheres as the atoms, it would be +0.0192 meV per magnetic atom, in place of +0.0200.", "In its projected form, r²SCAN sees the spin density only along the direction that is being tested, so a tilt of the spins away from that direction has no exchange field.", "The finest k-mesh has 192 points, with a smearing of 0.05 eV. The directions are compared by their free energies at that smearing. The PAW data and the cutoff, of 528 eV, are the defaults of the DFT code.", "The remaining notes are on the crystal's structure and ground state.", "Without a U, the gap in r²SCAN of a compound with moments on an open d shell can be several times too narrow."]}, "run_times": {"this_property": ["r²SCAN single point (22 atoms, 24 k-points, spin-polarised): 35 s on 4 vCPUs (Intel Xeon).", "NumPy and SciPy, dipolar sum over the spin density: 21 s on 4 vCPUs (Intel Xeon).", "r²SCAN single point with force-theorem magnetic anisotropy, continued from the converged state, 2 runs (22 atoms, 24 k-points, spin-polarised): 2.7 min and 7.2 min (192-point k-mesh for the non-self-consistent bands) on 4 vCPUs (Intel Xeon).", "Together these used 44 vCPU-minutes."]}}